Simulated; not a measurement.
{"material": "amorphous SiO₂/largely crystalline HfO₂ with an oxide layer of 75% Rb and 25% Ta", "family": "dipole layers between amorphous silica and largely crystalline hafnia", "design": {"dopant": "Ta", "codopant": "Rb", "share": 75}, "added_cations_1e14_per_cm2": {"Rb": 5.44, "Ta": 1.81}, "method": "Learned potentials made this structure. NEP89 quenched the two films, and PET-MAD relaxed them, and then, with every mass set to 25 u, melted the middle of the stack at 5000 K, held it at 3200 K for 4.5 ps, cooled it to 1400 K in 9 ps and then to 100 K, and relaxed it. r²SCAN at 500 eV (PAW, Γ point, dipole correction) then relaxed it for up to 12 steps, towards 0.12 eV/Å. Atoms tagged 0 stayed where the potentials put them, and those tagged 2 moved as one body. The undoped stacks' and crystalline oxides' values were calculated beforehand in the DFT code, with the same PAW files. A threshold shift is the vacuum step of a blank, which is the same stack with a layer of HfO₂, less this stack's.", "check_against_measurements": "This method missed its check: for six elements, differences between mean shifts were 0.32 V off, where 0.25 was allowed and predicting no change gives 0.44. That supports a large change's direction, and not its size. The other quantities are unchecked. No measured shift was compared for Rb.", "limits": "There is no silicon channel, gate metal or fixed charge, and the layer was put at the interface by hand. The potentials have no explicit long-range electrostatics. PET-MAD's energies favour large dipoles more than r²SCAN's do, so it probably exaggerates differences between layers. The slab's free faces can set its gap. The melt's height is fixed by an assumed volume for each oxide, which the added thickness mostly repeats.", "note": "This is one small glass. Its step scatters from glass to glass by 0.6 to 1.2 V, depending on the layer, so only the mean of many is a prediction. A state's shares are as the DFT code divides it among the atoms, and another division would give other shares.", "zero_of_the_shifts": "The blank only adds HfO₂ to HfO₂, which should shift nothing, yet its vacuum step lies 0.26 ± 0.05 V from that of the stack with no layer, for an unknown cause. So the zero of these shifts is unsure by about that much, and those from the blank were mostly more negative than the measured ones.", "threshold_shift_of_all_cells_V": {"mean": -1.514, "standard_error": 0.102, "cells": 122, "mean_from_the_stack_with_no_layer": -1.242}, "r2SCAN": {"vacuum_step_hafnia_less_silica_eV": -1.613, "slab_gap_eV": 2.903, "highest_filled_state_shares": {"Si": 0.06, "O": 0.94, "Hf": 0.0, "Rb": 0.01, "Ta": 0.0}, "lowest_empty_state_shares": {"Si": 0.0, "O": 0.39, "Hf": 0.61, "Rb": 0.0, "Ta": 0.0}, "threshold_shift_V": -0.182, "largest_force_left_eV_per_angstrom": 0.079, "dopants": {"Rb": {"effective_coordination_number": 5.0, "oxygen_bond_angstrom": 2.886, "share_of_its_oxygens_on_Si": 0.59, "share_of_its_oxygens_on_Hf": 0.38}, "Ta": {"effective_coordination_number": 3.71, "oxygen_bond_angstrom": 1.872, "share_of_its_oxygens_on_Si": 0.0, "share_of_its_oxygens_on_Hf": 0.67}}, "Si_O_Si_bridges": 46, "oxygens_on_one_Si": 4, "O_O_bonds": 0}, "structure_from_the_learned_potentials": {"cell_angstrom": [10.5, 10.5, 30.0], "elements": "Si O O Si O O Si O O O O O O O O O O O Si Si O Si O O O O Si Si O O Si O O Si Si O Si O Si Si O O O O Si Si O O O O O O O Si Si O O O Si Si Si O O Si O O O Si O O O Si O O O O Hf O O O O Hf O O O O Hf O O O O O O Hf O Hf O O Hf O O O O Hf Hf Hf Hf Hf O Hf Hf Hf Hf O Hf Hf Hf O Hf O O O O Hf O Hf O O O O O O O O O O Hf O O Hf O Hf O O O Rb O Rb O Rb O Rb Ta O Rb O Rb O O Ta", "tags": "0010011010001101100100001001101110110010011110000110110111001001011101011112112111121122221212222122122211212111212211221112211122121222112221121111111111111111", "positions_angstrom": [[9.808, 4.388, 6.295], [6.827, 3.411, 8.089], [9.754, 6.608, 12.349], [0.954, 9.727, 6.743], [6.502, 7.398, 5.747], [4.952, 6.796, 10.14], [3.028, 4.504, 9.471], [2.878, 5.903, 8.651], [8.649, 7.656, 10.079], [0.759, 0.532, 5.757], [5.803, 4.938, 6.299], [9.678, 7.114, 7.75], [5.423, 5.743, 12.494], [4.113, 1.16, 12.108], [9.866, 4.404, 7.91], [3.129, 8.416, 9.48], [9.787, 1.237, 12.292], [4.779, 7.23, 7.584], [6.358, 0.833, 6.731], [8.866, 0.074, 11.517], [8.28, 4.0, 5.901], [10.03, 7.358, 6.187], [0.396, 3.266, 5.802], [7.738, 0.859, 7.629], [6.308, 4.436, 10.383], [0.888, 8.255, 6.061], [6.811, 3.658, 6.492], [9.863, 7.786, 11.202], [2.318, 9.883, 11.493], [4.859, 0.7, 7.447], [10.433, 4.038, 9.348], [3.202, 7.396, 11.945], [5.858, 3.163, 12.645], [3.263, 0.778, 7.881], [5.838, 3.209, 9.373], [3.324, 4.919, 11.054], [3.914, 7.117, 8.927], [10.159, 9.804, 7.765], [4.852, 2.072, 13.275], [6.037, 6.415, 6.942], [4.265, 3.652, 8.908], [10.46, 3.871, 12.463], [5.91, 1.797, 9.982], [1.55, 3.89, 9.353], [4.246, 6.204, 11.483], [0.844, 1.93, 6.607], [7.196, 6.24, 8.1], [6.655, 10.052, 5.75], [10.175, 5.834, 5.621], [1.698, 1.974, 11.555], [9.792, 5.191, 10.309], [2.39, 1.992, 7.17], [0.889, 7.736, 10.623], [2.854, 0.908, 11.122], [7.415, 8.677, 6.144], [9.757, 9.218, 11.906], [9.994, 2.717, 10.186], [3.144, 0.903, 9.52], [9.21, 0.554, 8.276], [8.287, 7.394, 8.519], [0.138, 2.428, 11.644], [6.299, 2.237, 5.886], [8.869, 8.301, 5.499], [2.34, 8.373, 10.91], [10.222, 1.77, 7.807], [7.951, 4.757, 12.398], [7.461, 10.434, 12.152], [6.406, 4.486, 11.972], [7.6, 8.695, 7.786], [9.005, 0.268, 9.866], [2.43, 9.941, 7.411], [9.46, 5.069, 11.902], [5.831, 3.087, 17.107], [4.418, 7.904, 15.387], [9.516, 2.547, 20.159], [6.223, 8.945, 24.489], [5.955, 4.026, 18.863], [0.935, 0.234, 18.851], [2.725, 8.948, 24.491], [1.434, 3.097, 19.408], [2.749, 7.894, 20.628], [9.68, 9.541, 18.766], [6.109, 5.248, 20.832], [4.47, 6.542, 22.487], [4.492, 8.133, 18.735], [2.745, 5.327, 20.775], [4.468, 2.544, 24.063], [9.722, 6.506, 24.448], [0.972, 9.267, 22.678], [2.722, 3.693, 24.501], [6.196, 7.733, 20.542], [6.219, 1.251, 24.434], [2.428, 8.742, 17.393], [2.722, 10.382, 22.958], [0.964, 1.296, 22.478], [6.224, 10.382, 22.961], [4.468, 1.292, 22.477], [4.428, 0.032, 18.919], [9.723, 10.386, 22.964], [9.723, 8.95, 24.496], [9.75, 5.732, 20.747], [4.473, 9.265, 22.672], [7.972, 1.295, 22.482], [4.474, 7.798, 24.068], [0.77, 1.556, 20.36], [8.038, 1.341, 20.41], [0.969, 2.544, 24.068], [4.395, 2.174, 16.012], [6.217, 3.693, 24.491], [1.109, 6.511, 20.344], [7.837, 6.4, 20.255], [2.752, 4.24, 18.531], [7.975, 7.798, 24.068], [10.058, 8.966, 16.922], [6.22, 5.133, 22.967], [2.72, 5.134, 22.973], [4.453, 6.69, 20.295], [2.93, 3.387, 16.788], [0.972, 7.8, 24.073], [9.72, 1.254, 24.438], [6.25, 0.036, 20.837], [7.959, 0.209, 18.735], [5.632, 1.361, 14.488], [9.722, 5.136, 22.974], [7.975, 6.544, 22.486], [2.582, 9.379, 19.282], [9.695, 0.006, 20.833], [0.59, 8.174, 19.332], [7.973, 4.018, 22.681], [7.976, 9.267, 22.676], [8.232, 8.126, 19.208], [2.722, 6.505, 24.444], [6.234, 9.136, 17.141], [2.718, 1.251, 24.429], [0.971, 4.02, 22.686], [6.225, 6.503, 24.438], [6.343, 9.216, 19.152], [2.698, 0.427, 20.815], [4.467, 4.016, 22.676], [7.97, 2.547, 24.068], [9.719, 3.695, 24.5], [4.61, 1.359, 20.368], [6.445, 2.497, 20.109], [0.968, 6.547, 22.49], [3.857, 0.264, 16.197], [7.759, 10.327, 14.88], [9.763, 6.164, 16.751], [2.249, 5.067, 14.165], [4.106, 3.009, 19.468], [1.672, 9.764, 14.457], [4.499, 5.44, 18.653], [9.706, 3.69, 17.619], [4.327, 8.998, 16.766], [3.697, 2.806, 14.177], [7.124, 6.562, 16.011], [1.374, 7.234, 15.361], [5.888, 9.784, 10.177], [7.554, 5.219, 18.677], [1.525, 5.923, 18.359], [0.634, 7.301, 16.976]]}, "structure_after_r2SCAN": {"cell_angstrom": [10.5, 10.5, 30.0], "elements": "Si O O Si O O Si O O O O O O O O O O O Si Si O Si O O O O Si Si O O Si O O Si Si O Si O Si Si O O O O Si Si O O O O O O O Si Si O O O Si Si Si O O Si O O O Si O O O Si O O O O Hf O O O O Hf O O O O Hf O O O O O O Hf O Hf O O Hf O O O O Hf Hf Hf Hf Hf O Hf Hf Hf Hf O Hf Hf Hf O Hf O O O O Hf O Hf O O O O O O O O O O Hf O O Hf O Hf O O O Rb O Rb O Rb O Rb Ta O Rb O Rb O O Ta", "tags": "0010011010001101100100001001101110110010011110000110110111001001011101011112112111121122221212222122122211212111212211221112211122121222112221121111111111111111", "positions_angstrom": [[9.808, 4.388, 6.295], [6.827, 3.411, 8.089], [9.714, 6.612, 12.33], [0.954, 9.727, 6.743], [6.502, 7.398, 5.747], [4.943, 6.755, 10.14], [3.014, 4.495, 9.461], [2.878, 5.903, 8.651], [8.637, 7.654, 10.073], [0.759, 0.532, 5.757], [5.803, 4.938, 6.299], [9.678, 7.114, 7.75], [5.369, 5.703, 12.526], [4.028, 1.299, 11.986], [9.866, 4.404, 7.91], [3.134, 8.414, 9.481], [9.606, 1.25, 12.276], [4.779, 7.23, 7.584], [6.358, 0.833, 6.731], [8.786, 0.03, 11.496], [8.28, 4.0, 5.901], [10.03, 7.358, 6.187], [0.396, 3.266, 5.802], [7.738, 0.859, 7.629], [6.244, 4.345, 10.456], [0.888, 8.255, 6.061], [6.811, 3.658, 6.492], [9.857, 7.776, 11.176], [2.306, 9.869, 11.489], [4.859, 0.7, 7.447], [10.411, 4.042, 9.353], [3.198, 7.378, 11.93], [5.82, 3.139, 12.845], [3.263, 0.778, 7.881], [5.826, 3.171, 9.367], [3.3, 4.893, 11.049], [3.914, 7.117, 8.927], [10.159, 9.804, 7.765], [4.643, 2.094, 13.277], [6.037, 6.415, 6.942], [4.265, 3.652, 8.908], [10.373, 3.844, 12.454], [5.92, 1.749, 9.935], [1.529, 3.883, 9.359], [4.223, 6.172, 11.478], [0.844, 1.93, 6.607], [7.196, 6.24, 8.1], [6.655, 10.052, 5.75], [10.175, 5.834, 5.621], [1.545, 1.903, 11.516], [9.76, 5.193, 10.313], [2.39, 1.992, 7.17], [0.891, 7.715, 10.625], [2.756, 0.907, 11.093], [7.415, 8.677, 6.144], [9.754, 9.218, 11.865], [9.911, 2.727, 10.16], [3.088, 0.903, 9.502], [9.21, 0.554, 8.276], [8.287, 7.394, 8.519], [0.01, 2.403, 11.629], [6.299, 2.237, 5.886], [8.869, 8.301, 5.499], [2.34, 8.366, 10.91], [10.222, 1.77, 7.807], [7.897, 4.746, 12.405], [7.38, 10.261, 12.095], [6.349, 4.417, 12.04], [7.6, 8.695, 7.786], [8.973, 0.251, 9.857], [2.43, 9.941, 7.411], [9.401, 5.067, 11.904], [4.835, 2.566, 17.063], [3.21, 7.467, 15.144], [8.266, 1.964, 19.916], [4.957, 8.363, 24.271], [4.726, 3.506, 18.808], [-0.335, -0.352, 18.637], [1.459, 8.365, 24.273], [0.196, 2.446, 19.051], [1.455, 7.32, 20.394], [8.43, 8.971, 18.531], [4.851, 4.689, 20.644], [3.204, 5.96, 22.269], [3.211, 7.622, 18.557], [1.471, 4.748, 20.551], [3.202, 1.962, 23.845], [8.456, 5.924, 24.23], [-0.294, 8.684, 22.46], [1.456, 3.111, 24.283], [4.933, 7.155, 20.333], [4.953, 0.669, 24.216], [1.266, 8.39, 17.096], [1.456, 9.8, 22.74], [-0.302, 0.714, 22.26], [4.958, 9.8, 22.743], [3.202, 0.709, 22.26], [3.195, -0.466, 18.622], [8.457, 9.804, 22.746], [8.457, 8.367, 24.278], [8.498, 5.169, 20.547], [3.207, 8.682, 22.454], [6.706, 0.713, 22.264], [3.208, 7.216, 23.85], [-0.483, 0.984, 20.12], [6.79, 0.76, 20.194], [-0.297, 1.962, 23.85], [3.552, 1.781, 15.795], [4.951, 3.111, 24.273], [-0.146, 5.924, 20.116], [6.601, 5.857, 20.073], [1.535, 3.637, 18.263], [6.709, 7.216, 23.85], [8.797, 8.398, 16.691], [4.954, 4.551, 22.749], [1.454, 4.551, 22.756], [3.172, 6.148, 20.083], [1.958, 2.841, 16.537], [-0.294, 7.218, 23.855], [8.454, 0.672, 24.221], [4.98, -0.551, 20.616], [6.707, -0.366, 18.522], [5.11, 1.131, 14.47], [8.456, 4.554, 22.756], [6.709, 5.962, 22.268], [1.35, 8.821, 19.034], [8.44, -0.574, 20.614], [-0.644, 7.557, 19.004], [6.707, 3.436, 22.463], [6.71, 8.685, 22.458], [7.006, 7.572, 19.054], [1.456, 5.923, 24.226], [5.035, 8.505, 16.958], [1.452, 0.669, 24.211], [-0.295, 3.438, 22.468], [4.959, 5.92, 24.221], [5.112, 8.636, 18.957], [1.454, -0.165, 20.574], [3.201, 3.433, 22.458], [6.704, 1.965, 23.85], [8.453, 3.113, 24.282], [3.357, 0.785, 20.139], [5.186, 1.922, 19.989], [-0.298, 5.965, 22.272], [2.94, -0.157, 15.783], [6.583, 9.388, 14.544], [8.384, 5.604, 16.525], [1.983, 5.174, 14.033], [2.861, 2.477, 19.312], [0.356, 9.324, 14.501], [3.248, 4.895, 18.459], [8.312, 3.058, 17.288], [3.149, 8.592, 16.511], [3.436, 2.875, 14.069], [5.707, 5.805, 15.885], [0.148, 6.585, 15.262], [5.843, 9.755, 10.068], [6.322, 4.68, 18.522], [0.235, 5.293, 18.134], [-0.709, 6.661, 16.812]]}, "run_times": ["melt and quench of 2 cells with the learned potential PET-MAD, 64 runs (160 atoms): 2,483 to 6,581 s each on 4 vCPUs (AMD EPYC, Intel Xeon).", "r²SCAN relaxation, 122 runs (160 atoms): 119 to 1,539 s each on 16 vCPUs (AMD EPYC, Intel Xeon).", "HSE06 single point, 3 runs (160 atoms): 380 to 467 s each on 16 vCPUs (AMD EPYC)."]}